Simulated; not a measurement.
{"material": "amorphous Ca₆₀Al₃₀Ga₁₀", "nominal_atomic_percent": {"Al": 30.0, "Ca": 60.0, "Ga": 10.0}, "how_its_cells_were_made": "The learned potential PET-MAD-S 1.6 cooled 6 melts of about 100 atoms (starting temperature 1400 to 1600 K) at 16 to 17 K/ps, with its pressure corrected to DFT's, to 45% of their starting temperature, and then to 300 K in a few ps. VASP, in r²SCAN at one k-point, without spin, then relaxed each glass's atoms and volume at 0 K. So fast a quench leaves more disorder than a real glass has, and the composition may really crystallise or unmix.", "cells": 6, "density": {"method": "The volume that VASP's r²SCAN gave after the learned potential's quench.", "known_error": "Against 31 measured amorphous metals it was 3% high on average, and its root-mean-square error in a change was 9%.", "g_per_cm3": 2.14}, "resistivity": {"method": "Calculated by the Kubo–Greenwood formula, in r²SCAN without spin, by our plane-wave PAW DFT code, at 500 eV on a shifted 3×3×3 mesh. The formula's delta function is broadened to a half-width of 0.1 eV at 1/e of its height. The cells' conductivities are averaged over the axes and then over the cells. The structure is VASP's relaxed one, with no thermal motion, so the temperature enters only by the Fermi function. Spin–orbit coupling, localisation beyond the cell, and a real sample's impurities, voids and surfaces are left out.", "known_error": "It narrowly missed our bar on 93 measured amorphous metals with under 40% of Mn, Fe and Co. It was about 10% low on average, and the root-mean-square error of the logarithm was 26% (32% among films), against 53% for one constant. By a split made afterwards, the 71 that are based on transition metals give 21% against 28%, with 83% of clearly different pairs in the right order, where our bar is 85%. All ten that measure over 300 µΩ cm came out at 0.4 to 0.7 of that. Only one of the 93 held nitrogen, and none was a boride or phosphide of an early transition metal.", "numerical_tests": "In tests on other cells, a 4×4×4 mesh moved seven resistivities by −2 to +7%. In PBEsol, 200 atoms moved three glasses' by about 1%, and raised a better conductor's by 19%. Our own sum on VASP's matrix elements agreed within 3% in three cells, in r²SCAN and PBEsol.", "cautions": ["Some of these results are doubtful; see the notes after them."], "at_300_k_microohm_cm": 252.0, "its_standard_error_over_the_cells": 10.0, "by_cell_microohm_cm": {"1": 211.0, "2": 262.0, "3": 286.0, "4": 299.0, "5": 229.0, "6": 246.0}, "at_other_broadenings_microohm_cm": {"0.05 eV": 260.0, "0.2 eV": 246.0, "0.4 eV": 227.0}, "notes_on_the_results": {"cautions": ["In cells 4 and 5, the program found no broadening at which the conductivity is level at 300 K.", "The ten checked alloys that were calculated at over 200 µΩ cm came out at 0.5 to 1.4 of their measured values, and mostly too low."]}}, "thermal_conductivity": {"method": "The electrons' part is from the same Kubo–Greenwood sums, in r²SCAN without spin, by our plane-wave PAW DFT code. The vibrations' part is by the harmonic theory of Allen and Feldman, in r²SCAN without spin, by our plane-wave PAW DFT code. That relaxed the atoms of cells 1 and 2 again, and found the force constants by perturbation theory, at 500 eV and Γ with the levels smeared by 0.2 eV. They were interpolated to 4×4×4 wavevectors, and the theory's delta function was given a standard deviation of 0.47 meV. The structure is frozen at every temperature. Anharmonicity and the long free paths of sound waves are left out.", "known_error": "It failed our check on 17 totals from laboratories, with a root-mean-square error of the logarithm of 44%, against 42% for a guess from one resistivity for all. Without one paper's three Fe–Sn films, whose values are indirect, those are 27 and 39%. By a split made afterwards, the seven non-magnetic ones, all bulk glasses of Zr or Pd, give 9 and 15%, but are too few to judge by. The electrons' part has the resistivity's error. In five non-magnetic glasses the vibrations' part was 0.4 to 0.8 of what the measured total leaves after the Wiedemann–Franz law. Only room temperature was compared.", "cautions": ["Some of these results are doubtful; see the notes after them."], "total_at_300_k_w_per_m_k": 3.3, "electrons_part_at_300_k_w_per_m_k": 2.92, "their_lorenz_number_v2_per_k2": 2.45e-08, "vibrations_part_at_300_k_w_per_m_k": 0.38, "total_by_temperature_w_per_m_k": {"100 K": 1.29, "150 K": 1.81, "200 K": 2.31, "250 K": 2.81, "300 K": 3.3, "400 K": 4.3, "500 K": 5.32, "600 K": 6.37}, "notes_on_the_results": {"cautions": ["In cell 2, some interpolated modes away from Γ are imaginary, and are left out."]}}, "thermopower": {"method": "The same Kubo–Greenwood sums, in r²SCAN without spin, by our plane-wave PAW DFT code.", "known_error": "It isn't converged in the mesh or the broadening, and halving or doubling that flipped its sign in about a third of 270 alloys. In three papers' nine glasses, eight of them based on Ca or Ga, its sign was right, and its root-mean-square error was 4 µV/K, against 6 for guessing zero. It didn't follow their changes with composition.", "at_300_k_microvolt_per_k": 3.4, "its_standard_error_over_the_cells": 1.0, "at_other_broadenings_microvolt_per_k": {"0.05 eV": 6.9, "0.2 eV": 1.4}}, "density_of_states": {"method": "Our sums over the same levels, in r²SCAN without spin, by our plane-wave PAW DFT code, each broadened by exp(−x²/s²) with s = 0.15 eV, and counting both spins.", "known_error": "It wasn't checked against measurements. A measured Sommerfeld coefficient is larger than the bare one, by the electrons' coupling to vibrations and spins.", "at_the_fermi_level_per_ev_and_atom": 0.61, "bare_sommerfeld_coefficient_mj_per_k2_and_mole_of_atoms": 1.4, "by_depth_below_the_fermi_level_per_ev_and_atom": {"0.5 eV": 0.67, "1 eV": 0.64, "1.5 eV": 0.54, "2 eV": 0.46, "2.5 eV": 0.39, "3 eV": 0.24, "3.5 eV": 0.16, "4 eV": 0.18, "4.5 eV": 0.21, "5 eV": 0.18, "5.5 eV": 0.15, "6 eV": 0.12, "6.5 eV": 0.16, "7 eV": 0.11, "7.5 eV": 0.15, "8 eV": 0.1}}, "thermodynamics": {"method": "Our harmonic sums over the modes of cells 1 and 2, in r²SCAN without spin, by our plane-wave PAW DFT code, at constant volume and with no part for electrons or spins.", "known_error": "They weren't checked against measurements. They leave out anharmonicity, expansion, the glass transition and the configurational entropy.", "heat_capacity_j_per_g_k": {"100 K": 0.44, "150 K": 0.531, "200 K": 0.573, "250 K": 0.594, "300 K": 0.607, "400 K": 0.619, "500 K": 0.626, "600 K": 0.629}, "vibrational_entropy_at_300_k_j_per_k_and_mole_of_atoms": 37.2, "zero_point_energy_mev_per_atom": 27.3}, "run_times": ["r²SCAN ground state and Kubo–Greenwood sums in our DFT code, 6 runs (100 atoms): 364 to 395 s each on 16 vCPUs (AMD EPYC).", "r²SCAN relaxation, perturbation theory and Allen–Feldman sums in our DFT code, 2 runs (100 atoms): 2,781 to 2,907 s each on 16 vCPUs (AMD EPYC)."]}